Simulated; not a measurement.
{"formula": "SrMgNiH4", "space_group": "P2_13", "property": "refractive index and optical absorption", "method": {"name": "r²SCAN by independent particles, moved to HSE06's gap, without excitons, local fields, phonons or spin–orbit coupling", "program": "dft", "known_error": "In our tests on 54 crystals with direct gaps over 1.2 eV, it missed the refractive index measured below the gap by 3% on average, while Abbe numbers were about a quarter too high, and absorption near the edge was often only half the measured."}, "notes": ["The onsets share the error of HSE06's gap. In our tests on eight compounds of Cr, Fe, Co or Ni without moments, HSE06's gap was always wider than the measured one, by 0.5 to 2.3 eV, about as much as it lay above plain r²SCAN's.", "Coordinates of k are in the reciprocal axes of the conventional cell.", "The remaining notes are on the crystal's structure and ground state.", "The gap in r²SCAN is typically 20 to 30% too narrow, by our tests."], "structure": {"cell": {"a": 6.873}, "sites": [["Sr", "4a", 0.337, 0.337, 0.337], ["Mg", "4a", 0.652, 0.652, 0.652], ["Ni", "4a", 0.0612, 0.0612, 0.0612], ["H", "4a", 0.9279, 0.9279, 0.9279], ["H", "12b", 0.0398, 0.5816, 0.2337]], "relaxed_in": "r²SCAN", "starting_structure": "a measured one, of the deuterated compound, from the Crystallography Open Database"}, "values": {"refractive_index_at_long_wavelengths": 2.39, "electronic_permittivity": 5.73, "refractive_index_at_589_nm": 2.64, "abbe_number": 6.0, "onset_of_direct_absorption_at_1_per_μm_eV": 2.93, "onset_above_band_gap_eV": 0.13, "onset_of_direct_absorption_at_10_per_μm_eV": 3.06, "direct_absorption_at_589_nm_per_μm": 0, "efficiency_of_an_ideal_solar_cell_0.5_μm_thick_by_direct_absorption_percent": 5.2}, "ground_state": {"method": "r²SCAN", "program": "dft", "energy_above_hull_meV_per_atom": 0, "magnetic_order": "none"}, "notes_on_the_results": {"notes": ["Every transition is moved up by 0.71 eV, which makes the least direct gap 2.91 eV, as in HSE06. The band gap in HSE06 is 2.80 eV, and without phonons nothing is absorbed between the two.", "The transition across r²SCAN's least direct gap, at a point near k = (0.35, 0.25, 0), is weak: its Kane energy 2|p|²/m is 0.08 eV, as a mean over polarisations. The first transition at that point whose mean Kane energy is 1 eV or more lies 0.90 eV higher.", "Up to 10 eV, the mean ε₂, smoothed, has peaks of 10 at 3.5 eV and 5.7 at 7.9 eV.", "Sunlight (AM1.5G) offers 3.1 mA/cm² above the band gap of 2.80 eV, of which a film 500 nm thick on a mirror, with no reflection at its front, absorbs 2.3 by direct transitions. With only the radiative loss of a perfect absorber with that gap, a film's efficiency would be 5.2%."]}, "run_times": {"this_property": ["HSE06 single point with band energies (28 atoms, 32 k-points, bands at 1 k-point): 37 s on 16 vCPUs (AMD EPYC).", "r²SCAN single point with independent-particle optics, 2 runs (28 atoms, 54 k-points): 27 s (1 k-point for the optics, 78 empty bands) and 5.0 min (115 empty bands) on 4 vCPUs (AMD EPYC).", "Together these used 32 vCPU-minutes."]}}